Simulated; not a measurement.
{"formula": "EuRhO3", "space_group": "Pnma", "property": "a calculation that gave no result", "of": {"calculation": "magnetocrystalline anisotropy", "settings": {"functional": "r2SCAN", "self-consistent": true}}, "method": {"name": "magnetocrystalline anisotropy, for the crystal as relaxed in r²SCAN", "program": "dft"}, "notes": ["The remaining notes are on the crystal's structure and ground state.", "r²SCAN puts Eu's filled 4f levels too high, which narrows the gap of a compound of divalent Eu or closes it, and its volume can be 5% too small. It also binds trivalent Eu too weakly, by about 0.6 eV for each Eu atom beyond its usual error, in our test against measurement.", "Beside the open 4f shell of trivalent Ce, Eu or Yb, the gap in r²SCAN usually opens at the 4f levels, and was 4 to 8 times too narrow in our tests on five oxides.", "r²SCAN can choose the wrong magnetic order, or give one to a crystal that really has none."], "caution": "The crystal's structure or ground state is in some doubt; see the notes after the results.", "structure": {"cell": {"a": 5.745, "b": 7.695, "c": 5.363}, "sites": [["Eu", "4c", 0.0771, 0.25, 0.4754], ["Rh", "4a", 0, 0, 0], ["O", "4c", 0.4645, 0.25, 0.6126], ["O", "8d", 0.1954, 0.5546, 0.6869]], "relaxed_in": "r²SCAN", "starting_structure": "a measured one from the Crystallography Open Database"}, "ground_state": {"method": "r²SCAN", "program": "dft", "energy_above_hull_meV_per_atom": 0, "magnetic_order": "ferromagnetic", "kind_of_order_is_decided_in_this_method": false}, "notes_on_the_results": {"notes": ["The anisotropy is not settled, since the spins' response to spin–orbit coupling comes out unstable. An unstable response may be the method's fault, or the calculated collinear order may be no minimum.", "The remaining notes are on the crystal's structure and ground state.", "Learned potentials relaxed some other structures of this formula and put them higher, and DFT didn't calculate them, so one may still be lower.", "Its Eu has a moment of about 6 μB, which marks it as trivalent, or nearly so. The real trivalent ion has no moment in its ground state, since its orbital moment, which is left out here, cancels its spin. r²SCAN also puts its one empty majority-spin 4f level at or just above the Fermi level, which closes any real gap or makes it far too narrow.", "The magnetic order is undecided, since an order that lay near or below parallel spins in rougher runs has no final run on this structure.", "A distortion to a lower symmetry shifts atoms by up to 0.04 Å, which is averaged out in the structure that is given."]}, "run_times": {"this_calculation": ["r²SCAN single point with force-theorem magnetic anisotropy, stopped by an error, 3 runs (20 atoms, 245 k-points, spin-polarised): 4.5 to 6.6 min each on 16 vCPUs (AMD EPYC), summing to 16 min."]}}